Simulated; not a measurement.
{"formula": "YCuGe", "space_group": "P6_3/mmc", "property": "plasma frequency and Fermi velocity", "method": {"name": "r²SCAN", "program": "The DFT code and BoltzTraP2 26.3.1", "known_error": "In our tests on 28 metals, its plasma frequencies missed the measured ones by 13% in the median and were mostly too high, most of all in the magnets Fe and FeSn, at 1.7 and 2.6 times the measured."}, "notes": ["BoltzTraP2 interpolated the bands from 2392 irreducible k-points. The sums over the Fermi surface are at 300 K, without spin–orbit coupling. The plasma frequency is Drude's, unscreened. All electrons are taken to have one mean free path λ, which isn't calculated. Correlations that make electrons heavier are left out."], "caution": "The crystal's structure or ground state is in some doubt; see the notes after the results.", "values": {"plasma_frequency_eV": 2.65, "rms_fermi_velocity_1e5_m_per_s": 3.89, "resistivity_times_mean_free_path_1e-16_ohm_m2": 34.7, "lowest_plasma_frequency_eV": 1.75, "highest_plasma_frequency_eV": 3.0, "resistivity_times_mean_free_path_along_best_axis_1e-16_ohm_m2": 28.1, "resistivity_times_mean_free_path_along_worst_axis_1e-16_ohm_m2": 64.7}, "structure": {"cell": {"a": 4.181, "c": 7.581}, "sites": [["Y", "2a", 0, 0, 0], ["Cu", "2c", "1/3", "2/3", 0.25], ["Ge", "2d", "1/3", "2/3", 0.75]], "relaxed_in": "r²SCAN", "starting_structure": "a calculated one from the Open Quantum Materials Database"}, "ground_state": {"method": "r²SCAN", "program": "dft", "energy_above_hull_meV_per_atom": 0, "magnetic_order": "none"}, "notes_on_the_results": {"notes": ["The plasma frequency is 3.00 eV in the ab plane and 1.75 along c, with a root mean square of 2.65. On their own k-mesh, these sums have 0.34 states per eV and atom at the Fermi level.", "The resistivity times λ is 28.1 × 10⁻¹⁶ Ω m² in the ab plane and 64.7 along c, with a harmonic mean of 34.7.", "The remaining notes are on the crystal's structure and ground state.", "Learned potentials relaxed some other structures of this formula and put them higher, and DFT didn't calculate them, so one may still be lower."]}, "run_times": {"this_property": ["r²SCAN single point with band energies, 2 runs (6 atoms, 600 k-points): 11 s (bands at 64 k-points) and 15 s (bands at 150 k-points) on 4 vCPUs (AMD EPYC).", "r²SCAN single point with band energies, 8 runs (6 atoms, 600 k-points): from 8 s (bands at 364 k-points) to 14 s (bands at 1,196 k-points) on 16 vCPUs (AMD EPYC), summing to 80 s.", "BoltzTraP2, band interpolation and Boltzmann transport, 5 runs (6 atoms, 6 bands): from 6 s (64 irreducible k-points) to 52 s (2,392 irreducible k-points) on 4 vCPUs (AMD EPYC), summing to 83 s.", "Together these used 29 vCPU-minutes."]}}